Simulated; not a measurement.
{"formula": "InGaP2", "space_group": "P-4m2", "property": "vacancy", "of": {"defect": "In vacancy", "ends_as": "P on In's site beside a vacancy of P", "charge": 0}, "method": {"name": "r²SCAN supercell, relaxed in a fixed cell", "program": "dft", "known_error": "In 25 pure metals the vacancy's energy was 0.3 eV from the measured one on average and up to 1.1 eV off, and five vacancies other than O's in compounds with a gap were 0.2 to 1.1 eV too low; no alloy or metallic compound was checked, and of magnetic compounds only two oxides, whose O vacancies were 0.3 and 0.9 eV too high."}, "notes": ["It is in a supercell of 64 atoms that repeats every 11.4 Å.", "In the compound the chemical potential of In is at most its element's, and wherever it is lower, the vacancy costs less by as much.", "Only the neutral defect was calculated, though in a crystal with a gap a charged one may cost less.", "The remaining notes are on the crystal's structure and ground state.", "The gap in r²SCAN is typically 20 to 30% too narrow, by our tests."], "caution": "Some of these results are doubtful; see the notes after them.", "structure": {"cell": {"a": 4.002, "c": 5.718}, "sites": [["In", "1a", 0, 0, 0], ["Ga", "1c", 0.5, 0.5, 0.5], ["P", "2g", 0, 0.5, 0.2714]], "relaxed_in": "r²SCAN", "starting_structure": "an ordered model of a disordered alloy, made by putting other elements into a structure from the Materials Project or the Crystallography Open Database and relaxing it with the learned potential PET-OMat"}, "values": {"formation_energy_with_its_atom_put_in_its_element_eV": 3.96, "the_same_with_no_atom_moved_eV": 4.68, "element_as": "tetragonal In (space group I4/mmm)", "change_of_net_moment_muB": null}, "ground_state": {"method": "r²SCAN", "program": "dft", "energy_above_hull_meV_per_atom": 29, "magnetic_order": "none"}, "notes_on_the_results": {"notes": ["The energy with no atom moved is rough, since it adds the gain by relaxing as found on the relaxation's coarser k-points.", "Relaxing moves the nearest atoms: 4 P by 0.20 to 2.42 Å inwards. One P atom moves into the empty site and leaves its own, so the defect is an antisite beside a vacancy of P. The distances that shorten by 0.4 Å or more, to under 3.6 Å, are 2 P–P from 4.20 to 2.26 Å, 1 P–P from 4.00 to 2.30 Å and 2 Ga–In from 4.02 to 3.00 Å.", "It has no moment in this cell, where both spins share an odd number of electrons equally, though a lone vacancy would have at least one unpaired. The crystal's gap in r²SCAN is 1.36 eV, and the vacancy leaves 1.0 electrons in it, about 0.7 eV above the valence band, and 1.0 empty states in it, about 0.7 eV above the valence band.", "The final run's finer k-points raised the vacancy's energy by 0.12 eV, which is included. A learned potential (PET-OMat) gave DFT its first guess, and found no other low minimum by pushing the atoms around this vacancy. Three further starting structures for DFT had a new bond between two of the vacancy's anions, or one anion moved into the empty site. One of the second kind gave the lowest form. Such a search can miss a still lower form. Also relaxed: the same site from its first guess, 0.49 eV higher (its largest move is P's 0.22 Å); the same site from a starting structure with bonded anions, 1.10 eV higher (its largest move is P's 0.96 Å and its shortest new contact is P–P at 2.29 Å). Part of that comparison is only on the relaxation's coarser k-points.", "The remaining notes are on the crystal's structure and ground state.", "Another structure of this formula, one from Alexandria in space group I-42d, lies 17 meV per atom below the crystal."]}, "run_times": {"this_property": ["The learned potential PET-OMat, relaxations of a supercell with a vacancy (63 atoms, 1 defect position): 35 s on 16 vCPUs (AMD EPYC).", "r²SCAN relaxation in a fixed cell, 6 runs (63 atoms, 4 k-points): from 18 s (5 steps) to 2.5 min (8 steps) on 16 vCPUs, summing to 6.2 min.", "r²SCAN relaxation in a fixed cell, 2 runs (4 k-points): 2.1 min (64 atoms, 8 steps) and 3.8 min (63 atoms, 9 steps) on 4 vCPUs (Intel Xeon).", "r²SCAN single point, 12 runs (63 atoms, spin-polarised): from 21 s to 91 s (both of those: 4 k-points) on 16 vCPUs, summing to 8.5 min.", "r²SCAN single point, 8 runs: from 5 s (4 atoms, 64 k-points) to 4.4 min (63 atoms, 3×3×3 k-mesh) on 4 vCPUs, summing to 14 min.", "Together these used 5.4 vCPU-hours.", "Its runs, timed or not, include those on the perfect crystal, but not any shared ones behind its element's energy."]}}